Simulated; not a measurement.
{"formula": "ScN", "space_group": "Fm-3m", "property": "point defect", "of": {"defect": "Zr on Sc's site"}, "method": {"name": "r²SCAN supercell at one k-point, searched from several starting structures in PBEsol, relaxed in VASP, given its energies by single points in our DFT code, corrected for its size, and set against HSE06's band edges, with VASP's changes of energy in a larger supercell of 128 atoms", "program": "VASP 6.6.1 for the supercells' structures, with our DFT code for their energies, our DFT code for the band edges and the permittivity, and pydefect 0.10.1 for the correction", "known_error": "Twenty donors' levels were 0.15 eV from measured ones on average, but the seven deeper than 0.1 eV were 0.4 off and the worst 1.4; formation energies were 0.5 eV off for Schottky and Frenkel pairs, nearly all in halides, and a like calculation of neutral oxygen vacancies was 0.8 eV off; those tests had no larger supercell. All those tests but the oxygen vacancies' had VASP's energies for the supercells, and not our DFT code's. The cells weren't relaxed again in our DFT code, which would usually change the energies only slightly."}, "notes": ["Charges from +1 to −1 were calculated, in a supercell of 54 atoms whose images lie 9.5 Å apart. There, at one mean-value k-point, away from Γ, VASP relaxed seven defect structures with PBEsol, and then, with r²SCAN, the best at each charge that the defect held. A relaxation stops, often at its first step in the second functional, once it is predicted to gain under 4 meV more in the first or 8 meV in the second, and that gain is counted. One that runs out of steps may have up to 50 meV left. The size correction (after Kumagai and Oba) uses a static permittivity of 50.", "N₂ is taken as no richer than at 1000 K and 1 bar, and all else is at 0 K.", "Only the nearest neighbours are listed, so longer bonds may be left out."], "caution": "Some of these results are doubtful; see the notes after them.", "structure": {"cell": {"a": 4.498}, "sites": [["Sc", "4a", 0, 0, 0], ["N", "4b", 0.5, 0.5, 0.5]], "relaxed_in": "r²SCAN", "starting_structure": "a measured one from the Crystallography Open Database"}, "values": {"host_band_gap_eV": 0.92, "stable_charges": [1, 0], "further_charges_may_be_stable": true, "transition_levels": [{"charges": "+1/0", "above_valence_band_eV": 0.92, "below_conduction_band_eV": 0.0, "kind": "shallow donor"}], "formation_energy_with_fermi_level_at_valence_band_top_eV": {"+1": -1.25, "0": -0.33}, "formation_energy_with_fermi_level_in_mid_gap_eV": -0.79, "growth_for_these_energies": {"favours_the_defect": "most", "chemical_potentials_from_elements_at_0_K_eV": {"Zr": null, "Sc": null}, "in_equilibrium_with": null}}, "ground_state": {"method": "r²SCAN", "program": "our DFT code", "energy_above_hull_meV_per_atom": 0, "magnetic_order": "none"}, "notes_on_the_results": {"notes": ["Its formation energy is below zero at every Fermi level, so either the crystal takes up this defect in bulk, or a competing phase that would limit it isn't listed.", "Aligned by the mean electrostatic potential, HSE06's valence-band top lies 0.38 eV below r²SCAN's, and its conduction-band bottom 0.22 eV above r²SCAN's, whose gap is 0.32 eV with the supercell's settings. Unless it is said below, a deep level stays put while those edges move, so its depth changes by that edge's shift.", "The formation energies and levels are from single points in our DFT code with r²SCAN, at the same k-point, on the structures that VASP relaxed: the perfect cell's and the defect's at a charge of +1. The elements' energies are our DFT code's too, as the chemical potentials are. The structures, the spins, the orbitals that decide which states count, the band masses and the changes in the larger supercell are VASP's. So are r²SCAN's own gap and band edges above.", "With r²SCAN, VASP also relaxed the states that are stable or nearly so in a larger supercell, of 128 atoms whose images lie 12.7 Å apart, and corrected them likewise. That changed their energies by −0.03 eV at +1. The results include those changes, while the structures and any other state's energy are the first cell's. Counting from the valence-band top, the first cell alone gave (+1/0) shallow, under 0.01 eV from the conduction-band bottom by a hydrogen-like model.", "The level (+1/0) is shallow: no deeper state of its electron was found by a search that began in PBEsol, and a hydrogen-like model with a calculated band mass of 0.25 free-electron masses binds it by under 0.01 eV.", "At a charge of +1, it has 6 N at 2.23 Å, where Sc had 6 N at 2.25 Å.", "Where Zr has a partly filled d or f shell, its levels are less sure, since r²SCAN misplaces such a shell. At a charge of −1 the extra electrons spread widely from each of the search's usual starting structures that settled in PBEsol, whose conduction band lies too low. So three distorted starting structures were relaxed again at a k-point where that band lies 0.48 eV higher. None gave a settled structure with those electrons localised in the gap. A DX centre isn't ruled out.", "A further or more stable competing phase may rule out the chemical potentials that this study found for its formation energies, so those potentials aren't given. The formation energies themselves would hardly change.", "The remaining notes are on the crystal's structure and ground state.", "In r²SCAN, a gap as narrow as this crystal's is often half the real one, or less."]}, "run_times": {"this_property": ["Our DFT code, r²SCAN single point, 3 runs: from 4 s (2 atoms, 7×7×7 k-mesh) to 15 s (54 atoms, 1 k-point, charged cell) on 4 vCPUs, summing to 24 s.", "Our DFT code, HSE06 single point with band energies (2 atoms, 9×9×9 k-mesh, bands at 1 k-point): 7 s on 16 vCPUs (AMD EPYC).", "Our DFT code, r²SCAN single point with band energies (2 atoms, 9×9×9 k-mesh, bands at 4 k-points): 3 s on 4 vCPUs (AMD EPYC).", "Our DFT code, r²SCAN DFPT Γ-point phonons, permittivity and Born charges with their ground state (2 atoms, 10×10×10 k-mesh, 14×14×14 k-mesh for the density and further k-points of its own for the field's response): 13 s on 4 vCPUs (AMD EPYC).", "pydefect, finite-size charge corrections, 7 runs: 2 to 3 s each on 4 vCPUs (AMD EPYC), summing to 16 s.", "Its runs, timed or not, include those on the perfect crystal, and any on an element, but not those behind its hull of competing phases."]}}